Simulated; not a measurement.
{"formula": "CaCoGe2O6", "space_group": "C2/c", "property": "electric field gradients and quadrupole couplings", "method": {"name": "r²SCAN+U (U = 2.3 eV on Co)", "program": "dft", "known_error": "In our tests on 74 crystals, none a known magnet or with a U, 83 quadrupole couplings lay typically 10% from the measured ones, but small ones can be far off, and in four salts with nearly degenerate d orbitals Fe's Mössbauer splittings were mostly 1.6 to 3 times too large."}, "notes": ["The gradients are for atoms at rest. Vzz is the tensor's principal value of largest size. A coupling is the size of eQVzz/h, for the isotope's tabulated quadrupole moment Q (Stone, IAEA, INDC(NDS)-0833, 2021). A site's number counts its element's sites in the structure's order.", "The gradients are those of the magnetic state, whose order, uneven filling of the orbitals or slight distortion can give a site a gradient or an asymmetry that the structure's symmetry forbids. Where it makes a site's atoms differ, the largest is given. An NQR line leaves out the hyperfine field of that order, which would split it.", "The remaining notes are on the crystal's structure and ground state.", "In our tests on oxides, the gap in r²SCAN with a U missed measured ones by 0.5 eV on average, and was about as often too wide as too narrow.", "r²SCAN+U can choose the wrong magnetic order, or give one to a crystal that really has none."], "caution": "The crystal's structure or ground state is in some doubt; see the notes after the results.", "values": {"sites": {"Ca": {"Vzz_1e21_V_per_m2": 2.98, "asymmetry": 0.63, "isotope": "43Ca", "quadrupole_coupling_size_MHz": 2.94, "highest_NQR_line_MHz": 0.604}, "Co": {"Vzz_1e21_V_per_m2": 9.43, "asymmetry": 0.69, "Vzz_axis": "at 46° to its shortest bond (to O)", "isotope": "59Co", "quadrupole_coupling_size_MHz": 95.8, "highest_NQR_line_MHz": 19.5}, "Ge": {"Vzz_1e21_V_per_m2": -11.3, "asymmetry": 0.59, "isotope": "73Ge", "quadrupole_coupling_size_MHz": 53.4, "highest_NQR_line_MHz": 8.64}, "O1": {"Vzz_1e21_V_per_m2": 10.0, "asymmetry": 0.27, "isotope": "17O", "quadrupole_coupling_size_MHz": 6.2, "highest_NQR_line_MHz": 1.83}, "O2": {"Vzz_1e21_V_per_m2": 10.2, "asymmetry": 0.12, "isotope": "17O", "quadrupole_coupling_size_MHz": 6.34, "highest_NQR_line_MHz": 1.9}, "O3": {"Vzz_1e21_V_per_m2": 9.9, "asymmetry": 0.57, "isotope": "17O", "quadrupole_coupling_size_MHz": 6.13, "highest_NQR_line_MHz": 1.74}}}, "structure": {"cell": {"a": 10.163, "b": 8.946, "c": 5.452, "beta": 105.04}, "sites": [["Ca", "4e", 0, 0.1964, 0.25], ["Co", "4e", 0, 0.5907, 0.25], ["Ge", "8f", 0.2154, 0.0984, 0.7717], ["O", "8f", 0.1089, 0.4072, 0.1362], ["O", "8f", 0.1367, 0.2631, 0.6553], ["O", "8f", 0.1413, 0.0293, 0.0144]], "relaxed_in": "r²SCAN+U (U = 2.3 eV on Co)", "starting_structure": "a calculated one from the Materials Project"}, "ground_state": {"method": "r²SCAN+U", "program": "dft", "energy_above_hull_meV_per_atom": 0, "magnetic_order": "antiferromagnetic"}, "notes_on_the_results": {"notes": ["By Löwdin's projections, Co's d orbitals hold 7.21 electrons, and dxy + dx²−y² − (dxz + dyz)/2 − dz² is +0.37, with z along the axis of Vzz. These counts move charge from anions to cations, so they compare only between sites with like neighbours, and to about 0.03 electron. A positive imbalance makes Vzz more positive, but uneven p orbitals, which aren't counted, often outweigh it.", "The remaining notes are on the crystal's structure and ground state.", "The electrons with a U may settle in several states, and this is the lowest that a search found in this cell."]}, "run_times": {"this_property": ["r²SCAN+U single point with electric field gradients (40 atoms, 90 k-points, spin-polarised): 1.9 min on 16 vCPUs (AMD EPYC).", "r²SCAN+U single point (40 atoms, 90 k-points, spin-polarised): 2.2 min on 16 vCPUs (AMD EPYC).", "Together these used 65 vCPU-minutes."]}}